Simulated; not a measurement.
{"formula": "Ti3S", "space_group": "I-4", "property": "optical response and colour of a metal", "method": {"name": "r²SCAN", "program": "dft", "known_error": "In our tests on 21 metals, its reflectance near 633 nm missed the measured one by 4 percentage points in the median, but by 19 to 28 in copper, TiN and AuAl₂, and in an earlier test by 38 in VN."}, "notes": ["The spectrum is that of independent particles, without local fields or spin–orbit coupling. The free electrons' damping isn't calculated, but taken as 0.1 eV. The transitions between bands are smeared by 0.1 eV, and their lifetimes, which would smooth peaks and dips, are left out.", "A reflectance is a flat surface's at normal incidence, and the colour is that of its mirror reflection in daylight. They and ε are means over polarisations. The film is free-standing and has that mean ε, and the sunlight is AM1.5G. The sphere is far smaller than the wavelength, and a value for a range is a mean over photon energy.", "The lowest plasmon is taken as the first energy at which ε₁ rises through zero with an ε₂ under 2, or under 5 if that zero is sharp. The strongest peak of energy loss can lie far higher. Over 8 eV ε₁ often grazes zero, so the plasmon can be many eV wide, and another zero could have counted. Its energy hasn't been tested against measurement."], "caution": "The crystal's structure or ground state is in some doubt; see the notes after the results.", "structure": {"cell": {"a": 9.913, "c": 4.867}, "sites": [["Ti", "8g", 0.0225, 0.1382, 0.2297], ["Ti", "8g", 0.0841, 0.605, 0.0222], ["Ti", "8g", 0.1805, 0.7173, 0.5049], ["S", "8g", 0.0389, 0.2088, 0.7252]], "relaxed_in": "r²SCAN", "starting_structure": "a guess, made by putting other elements into a known structure and scaling its cell"}, "values": {"unscreened_plasma_energy_of_free_electrons_eV": 1.67, "least_unscreened_plasma_energy_over_polarisations_eV": 1.45, "polarisation_of_plasmon_and_onset": "across c", "lowest_plasmon_eV": 20.21, "interband_onset_eV": null, "reflectance_percent": {"450 nm": 53, "550 nm": 57, "633 nm": 57, "650 nm": 58}, "permittivity_at_633_nm": {"ε1": -0.4, "ε2": 25}, "interband_ε2": {"0.5 eV": 71, "0.75 eV": 51, "1 eV": 39, "1.25 eV": 37, "1.5 eV": 32, "2 eV": 24, "3 eV": 16, "5 eV": 8.1}, "plasmonic_quality_−ε1/ε2_at_633_nm": 0.02, "colour_CIELAB": {"L*": 80, "a*": -1, "b*": 4, "C*": 4}, "sunlight_absorbed_by_an_opaque_piece_percent": 41, "daylight_through_a_10_nm_film_percent": 20, "width_of_hyperbolic_range_eV": 0.0, "absorption_of_a_small_sphere_in_water_um2_per_um3": {"400 to 700 nm": 13, "700 to 1350 nm": 4.1}, "mean_interband_ε2_from_800_to_2500_nm": 44}, "ground_state": {"method": "r²SCAN", "program": "dft", "energy_above_hull_meV_per_atom": 24, "magnetic_order": "none"}, "notes_on_the_results": {"notes": ["The free electrons' plasma energy is 1.67 eV (1.8 across c and 1.4 along c). The plasmon is given for light polarised across c, where the crystal conducts best. That polarisation's ε₁ first rises through zero at 0.52 eV, but with an ε₂ of 67 that is too damped to count as a plasmon. The lowest zero that is sharp, or has little loss, is the plasmon at 20.21 eV. By axis, the lowest plasmons are: none under 8 eV (a zero at 0.52 eV is too damped) across c and 6.29 eV (a zero at 0.66 eV is too damped) along c.", "For light polarised across c, the ε₂ of the transitions between bands is already over 1 at 0.3 eV, the lowest energy that is looked at, so no onset is given. A clear window, in which it stays under 1 just above the plasmon, is looked for only where the plasmon lies under 5 eV.", "At 633 nm, by axis, ε is 0.22 + 25i across c and −1.6 + 25i along c.", "The absorption of a small sphere of it in water has no strong, clear peak between 0.5 and 5 eV, but rises to 66 μm² per μm³ by 5 eV. The sphere's plasmon needs ε₁ near −3.5 and a small ε₂.", "From 1.45 eV to 2.24 eV, ε₁ is negative for one polarisation and positive for another, and that is the widest of several such stretches. But to count as hyperbolic it has to be larger in size than ε₂ in both, and no such range is 0.05 eV wide. Within that stretch it comes nearest at 1.71 eV, where ε is 2.0 + 29i across c and −1.8 + 28i along c.", "The remaining notes are on the crystal's structure and ground state.", "The crystal lies 24 meV per atom above another structure of this formula, one from Alexandria in space group Cmcm."]}, "run_times": {"this_property": ["r²SCAN single point with independent-particle optics (16 atoms, 320 k-points, 80-point k-mesh for the optics, 218 bands, k·p interpolation between the k-points): 44 s on 16 vCPUs (AMD EPYC)."]}}